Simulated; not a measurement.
{"formula": "TaSe2", "space_group": "P-6m2", "property": "phonon-limited electrical resistivity", "method": {"name": "An attempt at harmonic phonons and their coupling to each spin's electrons by linear response in PBEsol, without spin–orbit coupling", "program": "dft", "known_error": "It leaves out magnons and disorder of the spins, and in our tests it gave 0.24 to 0.79 times the measured resistivities of seven magnets that are ordered at 300 K, and Fe's current a polarisation of 21%, against 77% measured in a film (arXiv:2412.20531)."}, "notes": ["It's in PBEsol since we don't run r²SCAN's linear response on magnets.", "The remaining notes are on the crystal's structure and ground state.", "The magnetic orders were compared without spin–orbit coupling, which is strong on Ta, and can change which is lowest."], "caution": "The crystal's structure or ground state is in some doubt; see the notes after the results.", "structure": {"cell": {"a": 3.455, "c": 25.866}, "sites": [["Ta", "1a", 0, 0, 0], ["Ta", "1d", "1/3", "2/3", 0.5], ["Ta", "2g", 0, 0, 0.2491], ["Se", "2g", 0, 0, 0.4356], ["Se", "2h", "1/3", "2/3", 0.0644], ["Se", "2i", "2/3", "1/3", 0.1849], ["Se", "2i", "2/3", "1/3", 0.3136]], "relaxed_in": "r²SCAN+rVV10", "starting_structure": "a calculated one from the Materials Project"}, "values": {"resistivity_300K_microohm_cm": null}, "ground_state": {"method": "r²SCAN+rVV10", "program": "dft", "energy_above_hull_meV_per_atom": 0, "magnetic_order": "ferromagnetic", "kind_of_order_is_decided_in_this_method": false}, "notes_on_the_results": {"notes": ["No value is given. PBEsol loses its moments, so the response would be of another state than the ground state's. Either state may be the real one.", "The remaining notes are on the crystal's structure and ground state.", "The magnetic order is undecided, since the lowest states are too close to rank with confidence. DFT often gives a metal weak moments that the real one lacks, so this one's may not be real.", "Spin–orbit coupling takes the ground state's density of states at the Fermi level from 0.45 to 0.61 per eV per atom. So large a change may come from a sharp peak, and is then unreliable.", "Spin–orbit coupling takes the ground state's largest spin moment from 0.41 to 0.27 μB."]}, "run_times": {"this_property": ["PBEsol single point (12 atoms, 49 k-points, spin-polarised): 22 s on 4 vCPUs (AMD EPYC).", "PBEsol relaxation, 2 runs (12 atoms, spin-polarised): 33 s (450 k-points, 3 steps) and 79 s (242 k-points, 7 steps) on 16 vCPUs (AMD EPYC).", "Together these used 31 vCPU-minutes."]}}